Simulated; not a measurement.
{"material": "amorphous Si₆₆B₃₄ oxynitride with 59% N", "nominal_atomic_percent": {"B": 14.09, "N": 34.55, "O": 24.01, "Si": 27.35}, "how_its_cells_were_made": "The learned potential PET-MAD-S 1.6 cooled 6 melts of about 99 atoms (starting temperature 3800 to 4400 K) at 110 to 120 K/ps, with its pressure corrected to DFT's, to 45% of their starting temperature, and then to 300 K in a few ps. VASP, in r²SCAN+rVV10 without spin, then relaxed each glass's atoms and volume at 0 K. Springs kept the hot anions from pairing. So fast a quench leaves more disorder than a real glass has, and the composition may really crystallise or unmix.", "caution": "Some of these results are doubtful; see the notes after them.", "cell": "Number 2 of 6. One cell's values scatter about the glass's.", "atoms_in_the_cell": {"B": 14, "N": 34, "O": 24, "Si": 27}, "structure": {"method": "A learned potential's quench, last relaxed in r²SCAN+rVV10 by our DFT code.", "cubic_cell_side_angstrom": 10.154, "positions_angstrom": {"B": [[9.68, 5.91, 4.83], [1.98, 5.78, 4.67], [1.87, 0.97, 0.77], [0.65, 6.0, 2.55], [9.6, 6.98, 0.57], [5.78, 8.97, 8.87], [2.45, 9.52, 7.07], [3.26, 1.78, 4.06], [7.14, 3.47, 2.32], [3.58, 4.54, 5.98], [4.61, 7.1, 0.1], [7.24, 3.52, 8.25], [4.18, 0.72, 1.21], [3.27, 5.57, 2.75]], "N": [[3.96, 9.64, 2.06], [5.53, 6.06, 0.49], [8.35, 0.43, 0.96], [4.84, 8.28, 4.65], [9.54, 5.98, 3.37], [3.78, 4.39, 2.1], [1.94, 5.82, 3.24], [7.19, 9.43, 8.75], [0.79, 5.54, 5.39], [9.58, 8.19, 9.87], [7.13, 2.1, 8.86], [7.33, 4.34, 9.43], [3.21, 7.27, 0.6], [0.61, 6.34, 1.14], [3.05, 0.65, 6.74], [4.46, 2.16, 8.12], [3.11, 1.71, 0.95], [5.48, 0.91, 0.64], [2.52, 3.67, 6.5], [2.11, 4.36, 10.05], [8.71, 0.82, 6.67], [10.03, 2.92, 5.54], [3.27, 5.88, 5.46], [6.45, 0.1, 3.22], [8.29, 6.43, 0.89], [8.34, 2.96, 1.65], [4.48, 1.16, 4.24], [2.11, 2.3, 3.83], [1.06, 9.38, 7.45], [1.38, 6.75, 8.65], [1.21, 8.86, 2.49], [6.85, 4.85, 2.52], [7.5, 3.67, 6.88], [7.1, 2.68, 4.77]], "O": [[0.28, 4.36, 7.84], [4.86, 3.47, 0.09], [9.71, 8.65, 4.93], [2.04, 9.84, 0.27], [2.13, 8.18, 4.84], [6.13, 0.66, 6.64], [0.69, 1.53, 1.16], [9.57, 1.43, 3.39], [7.16, 7.31, 3.4], [6.04, 2.65, 2.51], [0.85, 0.34, 5.1], [6.96, 7.91, 6.09], [9.24, 8.2, 7.3], [3.31, 8.4, 6.97], [8.69, 6.06, 5.79], [4.78, 9.8, 8.52], [4.43, 6.34, 2.98], [4.79, 3.85, 5.93], [6.93, 8.67, 1.0], [7.5, 6.55, 8.31], [6.23, 5.66, 5.16], [9.69, 2.92, 9.64], [1.65, 2.19, 8.53], [5.33, 7.78, 9.26]], "Si": [[8.19, 9.12, 0.0], [2.53, 8.76, 1.45], [7.11, 5.99, 9.83], [6.09, 1.69, 3.81], [5.4, 2.12, 9.54], [8.0, 6.16, 2.57], [3.46, 7.62, 5.54], [0.94, 8.96, 4.07], [0.63, 1.85, 4.41], [9.36, 1.51, 1.79], [4.82, 9.64, 3.56], [1.91, 6.21, 10.11], [0.85, 4.15, 6.35], [7.37, 0.62, 7.72], [0.92, 3.55, 9.09], [8.41, 2.45, 5.93], [0.46, 8.07, 8.44], [9.91, 9.64, 6.3], [2.86, 2.25, 7.46], [8.09, 7.09, 6.9], [8.19, 3.07, 10.13], [6.37, 4.1, 5.62], [5.26, 5.3, 1.99], [4.65, 0.67, 7.3], [6.27, 7.26, 4.75], [6.73, 0.06, 1.54], [3.34, 3.45, 0.77]]}}, "density": {"method": "The volume that VASP's r²SCAN+rVV10 gave after the learned potential's quench.", "known_error": "It was 4% from the measured density (root mean square) in 45 oxide glasses and dense films.", "g_per_cm3": 2.81}, "thermal_conductivity": {"method": "Calculated by the harmonic theory of Allen and Feldman, in r²SCAN+rVV10 without spin, by our plane-wave PAW DFT code. That relaxed the cell's atoms again at its volume, to 0.003 eV/Å, and found its force constants by perturbation theory, at 500 eV and Γ. They were interpolated to 4×4×4 wavevectors, with the long-ranged forces of the Born charges. A mode's diffusivity sums its couplings to the others by the heat flux, and we gave that sum's delta function a Gaussian's standard deviation of 2 meV, which is four spacings of the lower half of the modes. The modes have Bose–Einstein statistics, and the structure is frozen at every temperature. Anharmonicity, the long free paths of sound waves, any electrons' heat and a film's interfaces are left out.", "known_error": "It usually reads low, and it failed its check on films. For about 55 bulk oxide glasses at room temperature, it gave a median 0.8 of the measured value, and 0.65 to 1.1 for eight in ten. About a quarter of those were measured as diffusivities, which we multiplied by our own heat capacities. For 19 oxide and nitride films the median was 0.8 too, but that range was 0.5 to 1.6, and it predicted the changes between one laboratory's films no better than assuming none. In–Zn and In–Ga–Zn oxides read 0.45 to 0.75, and no oxide of Hf or Zr could be checked. Other temperatures are nearly unchecked, and the cold values can be much lower still, as Si₃N₄'s was at 100 K.", "cautions": ["Some of these results are doubtful; see the notes after them."], "at_300_k_w_per_m_k": 1.25, "along_x_y_and_z_at_300_k_w_per_m_k": [1.54, 1.06, 1.13], "by_temperature_w_per_m_k": {"100 K": 0.466, "150 K": 0.741, "200 K": 0.955, "250 K": 1.12, "300 K": 1.25, "400 K": 1.42, "500 K": 1.53, "600 K": 1.6}, "notes_on_the_results": {"cautions": ["In this cell, halving or doubling the Gaussian changes the value at 100 K by 11%."]}}, "dielectric_response": {"method": "Perturbation theory in r²SCAN+rVV10 by our DFT code, on a shifted 2×2×2 mesh, with the ions' part from the harmonic modes at Γ. One soft mode can dominate that part in a cell.", "known_error": "These weren't themselves checked against measurements. In 356 oxide cells both constants were a median 2% above those of a method in VASP, whose static constant erred by about 25% against measured oxides. That one was 1.6 to 1.8 times too high for five of nine films with much La or Zr, and only 0.4 to 0.6 of the four highest measured constants, those of Nb₂O₅, SrTa₂O₆, LaLuO₃ and a bismuth borate.", "electronic_dielectric_constant": 3.44, "static_dielectric_constant": 6.71, "mean_born_charges_e": {"B": 2.16, "N": -2.19, "O": -1.9, "Si": 3.32}}, "notes_on_the_results": {"caution": ["In this cell, as last relaxed in r²SCAN+rVV10 by our DFT code, boron has only two neighbours within 2 Å at 1 of 14 sites. The learned potential's fast quench often leaves such atoms, which a real glass needn't have. In r²SCAN+rVV10, cells with them typically have a harmonic mode at 1,800 to 2,100 cm⁻¹, which cells without them lack."]}, "run_times": ["r²SCAN+rVV10 relaxation, perturbation theory with a field and Allen–Feldman sums in our DFT code (99 atoms): 316 s on 16 vCPUs (AMD EPYC)."]}